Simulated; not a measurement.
{"formula": "Ba2P2TeO9", "space_group": "P-1", "property": "large polarons", "method": {"name": "r²SCAN, by Fröhlich's model and Feynman's solution of it, from the band masses, the Born charges and the vibrations at Γ", "program": "dft", "known_error": "In our tests on six simple semiconductors and halides, the electrons' coupling lay within 20% of the value that follows from measurements in five (listed by Devreese, arXiv:cond-mat/0004497) and was half of it in CuCl (whose measured phonon we took from memory), and holes, edges of d or f bands and compounds of Pb, Bi or Po weren't tested."}, "notes": ["Spin–orbit coupling is left out. Where an edge is made of the levels of Te, other than s levels, it can change that carrier's mass severalfold, and the other values change with the mass.", "Masses are in electron masses, at the polar phonons' energy from each band edge, and α is the Fröhlich coupling. The model leaves out short-range forces, which can trap a carrier whatever its α.", "Here k is in the reciprocal vectors of the cell that is given.", "The remaining notes are on the crystal's structure and ground state.", "The gap in r²SCAN is typically 20 to 30% too narrow, by our tests."], "values": {"electron_frohlich_coupling": 6.35, "electron_polaron_binding_meV": null, "electron_polaron_mass_m_e": null, "hole_frohlich_coupling": 9.3, "hole_polaron_binding_meV": null, "hole_polaron_mass_m_e": null, "mean_longitudinal_polar_phonon_meV": 48}, "structure": {"cell": {"a": 6.955, "b": 7.407, "c": 8.934, "alpha": 76.84, "beta": 80.1, "gamma": 75.66}, "sites": [["Ba", "2i", 0.1027, 0.3834, 0.2434], ["Ba", "2i", 0.3673, 0.8052, 0.4173], ["P", "2i", 0.1381, 0.1213, 0.6463], ["P", "2i", 0.3775, 0.5193, 0.8172], ["Te", "2i", 0.3525, 0.8883, 0.9555], ["O", "2i", 0.0366, 0.7083, 0.3494], ["O", "2i", 0.0687, 0.9352, 0.6745], ["O", "2i", 0.199, 0.5261, 0.94], ["O", "2i", 0.2767, 0.1104, 0.7763], ["O", "2i", 0.2799, 0.149, 0.4942], ["O", "2i", 0.3302, 0.5211, 0.6568], ["O", "2i", 0.3792, 0.0726, 0.0998], ["O", "2i", 0.4476, 0.6544, 0.1439], ["O", "2i", 0.4688, 0.6999, 0.8051]], "relaxed_in": "r²SCAN", "starting_structure": "a calculated one from the Materials Project"}, "ground_state": {"method": "r²SCAN", "program": "dft", "energy_above_hull_meV_per_atom": 0, "magnetic_order": "none"}, "notes_on_the_results": {"notes": ["ε∞ is 3.09 and ε₀ is 11.8, and 1/ε∞ − 1/ε₀, as a mean over directions, is 0.237. The longitudinal polar modes that screen most lie between 22 and 136 meV. One mean stands for them only roughly.", "Electrons, at the zone-boundary point k = (0.5, 0.5, 0): the conductivity mass is 1.8, and α uses ⟨√m⟩² = 2.2. Summed over the polar modes, α is 6.35, and with a mean phonon of 47 meV the length √(ħ/2mω) is 6.1 Å. The polaron is bound by 341 meV, and its mass is 31. With the band's anisotropy, the coupling adds to the polaron's mass, to first order, as α = 8.36 would in a round band. By direction and band, the masses run from about 0.91 to 22 or more, so one mass stands for them only roughly. The polaron's binding and mass count as no value, since so strongly coupled a carrier may well trap itself and hop, which a large polaron's model doesn't describe.", "Holes, at a point near k = (0.4, 0.45, 0.41): the conductivity mass is 4.4, and α uses ⟨√m⟩² = 4.8. Summed over the polar modes, α is 9.30, and with a mean phonon of 48 meV the length √(ħ/2mω) is 4.0 Å. The polaron is bound by 581 meV, and its mass is 440. With the band's anisotropy, the coupling adds to the polaron's mass, to first order, as α = 11.09 would in a round band. By direction and band, the masses run from about 2.3 to 17 or more, so one mass stands for them only roughly. The polaron's binding and mass count as no value, since so strongly coupled a carrier may well trap itself and hop, which a large polaron's model doesn't describe.", "Each band within 0.12 eV of an edge is calculated out to 0.4 Å⁻¹ from it, and interpolated smoothly between the calculated directions. The conductivity mass is from the carriers' mean squared speed in those bands, by Boltzmann's weights. Their kT is set to two fifths of the phonons' energy, so that a parabolic band's current would be carried at that energy.", "For the coupling and the range of masses, a band is taken as a parabola in each direction, which understates α and the polaron's mass where it flattens further out. Where it doesn't reach the phonons' energy, the parabola is fitted where it comes nearest to that, and is rough. In the coupling, a split-off band counts by its Boltzmann factor at 300 K, or is left out if it's over 0.04 eV away and flat in some direction. A polaron's mass is the conductivity mass times the factor that Feynman's whole solution gives for the ellipsoid that best fits its band."]}, "run_times": {"this_property": ["r²SCAN DFPT Γ-point phonons, permittivity and Born charges with their ground state (28 atoms, 24 k-points, further k-points of its own for the field's response): 83 s on 16 vCPUs (AMD EPYC).", "r²SCAN single point with band energies, 3 runs (28 atoms, 24 k-points): from 8 s (bands at 1 k-point) to 48 s (bands at 393 k-points) on 16 vCPUs (AMD EPYC), summing to 84 s.", "Together these used 45 vCPU-minutes."]}}